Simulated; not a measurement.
{"material": "amorphous La₂Hf₂O₇", "defect": "Cl in place of O", "method": "These results are calculated by density functional theory, in the hybrid HSE06 unless a key names another functional. The film is modelled by 6 periodic cells, with no surface, which were chosen from 8 for a low energy and a wide gap. First the learned potential PET-MAD-S 1.6 quenched them from the melt at about 80 K/ps, with springs to keep hot anions from pairing. r²SCAN then aged each by keeping whichever of over 100 local disturbances lowered it, and r²SCAN+rVV10 relaxed it to zero stress. Plain r²SCAN then relaxed its atoms once more. Each site is a random O atom of a cell. The film only relaxes about the defect, and isn't melted or annealed with it, so an impurity that was there during growth may be bonded otherwise. Our plane-wave PAW DFT code relaxed each charge at fixed volume and spin, first in r²SCAN (500 eV) from distorted starts and from the neighbouring charges' structures, and then in HSE06 (450 eV) from the best of those, at Γ. Spin–orbit coupling and zero-point motion are left out. Charged cells have Kumagai and Oba's correction, and vertical levels that of Gake et al., both in our own code, with the film's dielectric constants from perturbation theory in r²SCAN, at Γ in one to three of its cells.", "known_error": "In our tests, mostly on vacancies, H and main-group guests in oxides and nitrides, a site's thermodynamic level in HSE06 moved by 0.05 eV in VASP at the same structures (root mean square), by 0.2 in a cell four times as large, and by 0.2 with 60% more starts, which moved a mean of six sites by 0.1. Most hardly moved, and a few by 1 eV or more. Those starts moved HSE06's vertical levels by 0.4 eV, and formation energies in both HSE06 and r²SCAN by 0.2, apart from two sites in Si₃N₄. Where we compared them, HSE06's gaps of such cells lay from about 1.5 eV under measured ones (SiO₂ and AlN) to about 1 over (Nb₂O₅), so whether a level near an edge is in a real film's gap isn't settled.", "check_against_measurements": "In HSE06, eleven vertical levels in amorphous oxides were 0.9 eV from measured absorption, photoemission and detrapping energies (root mean square), which misses our bar of 0.6, though an absorption also has the attraction that these leave out. The error in a change was 1.2 eV, against 2.1 for predicting none. HSE06's thermodynamic levels in two silicate glasses failed against redox potentials in melts: under 80% of pairs were in order, and changes were worse than predicting none. A melt compensates each charge and these cells don't, and the errors follow the defect's charge, by about 1 eV for each unit.", "definitions": "A level is the Fermi level at which two relaxed charges are equal in energy, whatever barrier lies between them. A vertical level keeps the atoms of its first charge, and has no attraction between electron and hole. Each method's edges are its own highest filled and lowest empty levels of the same cell with nothing added. They can be tail states, and they and the film's own traps can lie on the miscoordinated atoms that a fast quench leaves. U is the level at which a charge gains an electron less that at which it loses one. It is given only at sites where every carrier is on or beside the defect, so its mean needn't be the difference of the mean levels. A carrier counts as spread if under about half of it lies in a sphere of 15 atoms' volume. So small a cell can't hold a shallow, hydrogen-like state. A state with no unpaired electron is spin-restricted. Each method has its own state of each charge, which is the lowest that it found, except that one with a spread carrier has to be 0.7 eV lower to count, and one with a carrier trapped elsewhere 0.5 eV. Charges that weren't tried can be lower, as the film itself can trap further carriers. A bond is any contact within 0.45 Å of the covalent radii's sum that no third atom bridges at over 80°. Formation energies have the Fermi level at the method's own valence edge, and exchange atoms with Cl₂ molecules and O₂ molecules. They leave out what the glass itself gained, where undoing the defect shows a gain. An atom's spin or share is that in its Voronoi cell.", "charges_tried": ["+1", "0", "−1"], "site": "4 of 6", "place_angstrom": [3.54, 2.99, 1.12], "bonds_of_the_O_that_was_there_in_r2scan": "Hf at 2.05, Hf at 2.08, La at 2.39 Å", "the_host_cells_atoms_by_number_of_bonds_in_r2scan": {"Hf": {"5": 1, "6": 17, "7": 2}, "La": {"6": 4, "7": 8, "8": 8}, "O": {"3": 20, "4": 45, "5": 5}}, "structure_before_relaxing_made_from_the_r2scan_host": {"lattice_angstrom": [[12.115, -0.033, -0.214], [-0.045, 11.335, 0.431], [-0.214, 0.438, 11.78]], "positions_angstrom": {"Hf1": [11.78, 10.47, 8.44], "Hf2": [11.48, 3.93, 7.73], "Hf3": [9.58, 3.86, 5.01], "Hf4": [0.79, 9.04, 11.22], "Hf5": [2.85, 4.09, 6.02], "Hf6": [7.45, 6.61, 6.14], "Hf7": [3.9, 0.92, 6.34], "Hf8": [0.33, 4.53, 2.94], "Hf9": [9.49, 1.21, 7.01], "Hf10": [3.72, 2.42, 3.08], "Hf11": [0.78, 6.91, 5.06], "Hf12": [2.95, 10.09, 8.84], "Hf13": [5.0, 4.72, 8.55], "Hf14": [10.8, 7.06, 7.2], "Hf15": [3.25, 10.85, 0.73], "Hf16": [1.59, 2.28, 0.96], "Hf17": [5.7, 8.06, 9.37], "Hf18": [6.61, 2.56, 7.28], "Hf19": [8.45, 10.87, 1.61], "Hf20": [7.06, 6.31, 0.39], "La21": [6.86, 10.0, 6.96], "La22": [9.32, 9.34, 10.6], "La23": [10.02, 10.01, 4.84], "La24": [6.19, 8.54, 3.3], "La25": [4.07, 7.78, 6.28], "La26": [6.25, 0.02, 9.93], "La27": [6.33, 4.81, 3.33], "La28": [10.46, 1.84, 10.33], "La29": [0.29, 1.5, 4.88], "La30": [9.88, 6.97, 2.95], "La31": [3.67, 7.39, 0.85], "La32": [7.24, 1.2, 3.9], "La33": [8.31, 4.99, 9.38], "La34": [9.49, 2.85, 1.51], "La35": [5.47, 3.1, 11.91], "La36": [1.91, 6.31, 9.0], "La37": [11.8, 10.57, 1.74], "La38": [2.81, 10.19, 4.06], "La39": [11.21, 5.88, 11.34], "La40": [2.29, 2.3, 9.07], "O41": [7.58, 1.0, 8.11], "O42": [5.24, 6.16, 1.79], "O43": [2.29, 2.12, 6.02], "O44": [8.21, 2.67, 5.99], "O45": [6.75, 4.71, 7.19], "O46": [4.05, 3.92, 4.35], "O47": [6.97, 4.8, 12.55], "O48": [9.63, 3.07, 8.34], "O49": [9.87, 9.27, 2.55], "O50": [8.52, 11.35, 6.06], "O51": [7.59, 1.73, 12.24], "O52": [6.16, 7.61, 7.41], "O53": [1.59, 9.38, 1.24], "O54": [10.88, 2.55, 6.19], "O55": [4.48, 3.05, 7.15], "O56": [9.78, 11.3, 12.07], "O57": [3.11, 10.34, 6.75], "O58": [7.2, 10.55, 3.19], "O59": [10.81, 5.15, 6.13], "O60": [11.02, 7.76, 5.17], "O61": [11.36, 5.74, 8.77], "O62": [7.73, 6.93, 2.14], "O63": [3.67, 7.91, 8.76], "O64": [8.89, 6.51, 7.61], "O65": [11.16, 8.19, 11.64], "O66": [5.08, 9.94, 8.79], "O67": [8.05, 8.41, 5.41], "O68": [10.08, 0.16, 8.59], "O69": [0.92, 4.24, 1.02], "O70": [11.79, 10.57, 10.49], "O71": [5.17, 9.45, 5.15], "O72": [1.14, 8.99, 9.14], "O73": [6.03, 5.98, 9.76], "O74": [3.68, 5.57, 7.15], "O75": [4.15, 9.44, 2.09], "O76": [1.37, 4.11, 7.54], "O77": [9.55, 0.65, 2.72], "O78": [3.93, 0.82, 4.26], "O79": [6.22, 3.16, 9.29], "O80": [11.11, 11.31, 6.64], "O81": [1.38, 11.53, 8.6], "O82": [5.44, 8.06, 11.37], "O83": [8.5, 6.93, 11.04], "O84": [0.31, 10.76, 4.24], "O85": [9.7, 4.05, 11.02], "O86": [10.61, 5.0, 1.75], "O87": [2.54, 0.59, 1.94], "O88": [2.93, 9.93, 10.95], "O89": [0.16, 6.55, 3.17], "O90": [1.44, 4.99, 4.81], "O91": [0.82, 7.02, 7.06], "O92": [1.57, 7.12, 11.24], "O93": [8.52, 5.58, 4.7], "O94": [7.6, 9.7, 0.21], "O95": [7.38, 9.25, 9.27], "O96": [3.92, 0.7, 8.39], "O97": [11.09, 3.34, 3.69], "O98": [11.78, 1.6, 0.8], "O99": [5.69, 2.5, 2.6], "O100": [1.88, 1.43, 11.23], "O101": [4.89, 11.77, 0.14], "O102": [10.6, 8.78, 8.16], "O103": [5.83, 6.6, 4.84], "O104": [2.37, 7.94, 4.63], "O105": [1.59, 2.78, 3.08], "O106": [3.48, 4.38, 9.75], "O107": [12.21, 2.99, 9.39], "O108": [5.9, 1.05, 6.05], "O109": [8.31, 3.3, 3.45], "Cl110": [3.54, 2.99, 1.12]}}, "gap_in_hse06_ev": 5.4, "gap_in_r2scan_ev": 4.3, "levels": [{"charges": "+1/0", "above_valence_edge_in_hse06_ev": 4.81, "below_conduction_edge_in_hse06_ev": 0.59, "above_valence_edge_in_r2scan_ev": 3.97, "notes_on_hse06": ["Here the spin changes on the atoms beside the Cl, and hardly on the Cl itself."]}, {"charges": "0/−1", "above_valence_edge_in_hse06_ev": 4.59, "below_conduction_edge_in_hse06_ev": 0.81, "above_valence_edge_in_r2scan_ev": 3.89, "notes_on_hse06": ["Here the spin changes on the atoms beside the Cl, and hardly on the Cl itself."]}, {"charges": "+1/−1", "above_valence_edge_in_hse06_ev": 4.7, "below_conduction_edge_in_hse06_ev": 0.7, "above_valence_edge_in_r2scan_ev": 3.93}], "vertical_levels": [{"from_charge": "0", "to_charge": "+1", "above_valence_edge_in_hse06_ev": 3.28, "below_conduction_edge_in_hse06_ev": 2.12}, {"from_charge": "−1", "to_charge": "0", "above_valence_edge_in_hse06_ev": 3.53, "below_conduction_edge_in_hse06_ev": 1.88}], "u_by_charge_in_hse06_ev": {"0": -0.22}, "states_in_hse06": [{"charge": "+1", "unpaired_electrons": 0, "lowest_of_the_charges_tried_at_fermi_levels": "below 4.70 eV", "formation_energy_in_hse06_ev": -1.45, "formation_energy_in_r2scan_ev": -0.72, "correction_included_in_hse06_ev": 0.15, "bonds_of_the_added_Cl": "Hf at 2.68, Hf at 2.87, La at 2.95, La at 3.48 Å", "unpaired_electrons_tried_in_either_method": [0], "starts": {"HSE06": 1, "r²SCAN": 10}, "largest_force_ev_per_angstrom": 0.028, "relaxed_positions_of_atoms_that_moved_over_0.15_angstrom": {"Hf10": [3.66, 2.36, 3.31], "La30": [9.85, 6.96, 3.12], "La32": [6.99, 1.17, 3.94], "La34": [9.63, 2.77, 1.62], "La35": [5.79, 3.01, 11.94], "La39": [11.01, 5.96, 11.39], "O42": [5.36, 6.51, 1.94], "O43": [2.55, 2.1, 5.4], "O47": [6.85, 4.95, 12.65], "O51": [7.69, 1.76, 12.46], "O53": [1.65, 9.54, 1.22], "O58": [7.37, 10.54, 3.31], "O62": [7.86, 7.11, 2.1], "O69": [0.68, 4.24, 0.99], "O70": [11.92, 10.74, 10.41], "O76": [1.3, 3.73, 7.28], "O77": [9.87, 0.54, 2.66], "O78": [4.36, 0.76, 4.23], "O81": [1.39, 11.59, 8.34], "O84": [0.54, 10.88, 4.21], "O87": [2.8, 0.88, 1.96], "O88": [2.98, 10.08, 10.92], "O92": [1.66, 7.27, 11.25], "O99": [5.53, 2.5, 2.54], "O100": [2.03, 1.62, 11.3], "O106": [3.3, 4.44, 9.6], "O108": [5.93, 1.0, 6.19], "O109": [8.26, 3.15, 3.46], "Cl110": [3.58, 4.03, 0.99]}}, {"charge": "0", "unpaired_electrons": 1, "carriers": "on or beside the defect", "formation_energy_in_hse06_ev": 3.37, "formation_energy_in_r2scan_ev": 3.25, "bonds_of_the_added_Cl": "Hf at 2.83, Hf at 2.89, La at 3.03, La at 3.12, La at 3.44 Å", "atoms_with_most_spin": [{"atom": "Hf10", "spin": 0.34, "from_the_added_atom_angstrom": 2.9, "bonds": "O at 1.97, O at 2.01, O at 2.03, O at 2.14, O at 2.40, Cl at 2.89 Å"}, {"atom": "Hf16", "spin": 0.26, "from_the_added_atom_angstrom": 2.8, "bonds": "O at 1.99, O at 2.02, O at 2.06, O at 2.15, O at 2.26, Cl at 2.83 Å"}], "other_minima": [{"uncorrected_energy_over_this_in_hse06_ev": -0.27, "unpaired_electrons": 1, "carriers": "some trapped elsewhere in the film"}], "unpaired_electrons_tried_in_either_method": [1], "starts": {"HSE06": 2, "r²SCAN": 15}, "largest_force_ev_per_angstrom": 0.043, "relaxed_positions_of_atoms_that_moved_over_0.15_angstrom": {"La27": [6.17, 4.79, 3.29], "La35": [5.71, 3.01, 11.89], "La39": [11.07, 5.96, 11.38], "O42": [5.43, 6.54, 1.97], "O47": [6.87, 4.92, 12.66], "O62": [7.92, 7.21, 2.02], "O69": [0.7, 4.22, 1.01], "O99": [5.56, 2.41, 2.48], "O100": [2.18, 1.68, 11.27], "O101": [5.03, 11.73, 0.21], "O107": [12.18, 2.84, 9.29], "Cl110": [3.62, 4.33, 1.03]}}, {"charge": "−1", "unpaired_electrons": 0, "carriers": "on or beside the defect", "lowest_of_the_charges_tried_at_fermi_levels": "above 4.70 eV", "formation_energy_in_hse06_ev": 7.96, "formation_energy_in_r2scan_ev": 7.14, "correction_included_in_hse06_ev": 0.0, "bonds_of_the_added_Cl": "Hf at 2.88, Hf at 2.95, La at 3.00, La at 3.03 Å", "other_minima": [{"uncorrected_energy_over_this_in_hse06_ev": -0.28, "unpaired_electrons": 0, "carriers": "some trapped elsewhere in the film"}, {"uncorrected_energy_over_this_in_hse06_ev": -0.08, "unpaired_electrons": 2, "carriers": "some trapped elsewhere in the film"}], "unpaired_electrons_tried_in_either_method": [0, 2], "starts": {"HSE06": 3, "r²SCAN": 20}, "largest_force_ev_per_angstrom": 0.033, "relaxed_positions_of_atoms_that_moved_over_0.15_angstrom": {"La34": [9.64, 2.79, 1.55], "La35": [5.5, 2.95, 12.08], "La38": [2.68, 10.13, 4.0], "O42": [5.36, 6.65, 2.02], "O46": [4.08, 4.06, 4.39], "O47": [6.71, 4.95, 12.62], "O51": [7.62, 1.78, 12.43], "O53": [1.61, 9.12, 1.24], "O62": [7.85, 7.04, 2.12], "O69": [0.72, 4.11, 1.02], "O78": [3.78, 0.75, 4.19], "O87": [1.98, 0.22, 1.78], "O100": [2.2, 1.71, 11.22], "O101": [5.02, 11.68, 0.1], "O107": [12.18, 2.78, 9.22], "Cl110": [3.59, 4.44, 1.16]}}]}